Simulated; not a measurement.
{"formula": "CeHBrCl", "space_group": "P6_3mc", "property": "magnetic ground state among collinear orders", "method": {"name": "r²SCAN+rVV10", "program": "dft", "known_error": "On compounds of Ce, Yb and the actinides in our tests, it told rightly whether a magnet has a net moment or is an antiferromagnet in 29 of 41, and gave moments to 30 of 43 that have no magnetic order. Its competing phases and elements may have used any of our builds. Put on one zero, their energies agreed within 0.13 meV per atom in nine of ten, but about one magnetic run in fifty ended in another state."}, "notes": ["The moments are spins alone, and a site's is that within a sphere whose radius is about 0.4 of its atom's shortest bond.", "r²SCAN leaves the 4f electron of trivalent Ce at the Fermi level, which can make an insulator a metal. A partly filled 4f shell has several states in r²SCAN, and a calculation can end in one that is up to 0.1 eV per atom above the lowest.", "The moment on Ce is the spin alone, without the orbital moment, which opposes the spin and is usually larger."], "caution": "Some of these results are doubtful; see the notes after them.", "structure": {"cell": {"a": 4.002, "c": 13.402}, "sites": [["Ce", "2a", 0, 0, 0], ["H", "2b", "1/3", "2/3", 0.0015], ["Br", "2b", "1/3", "2/3", 0.6465], ["Cl", "2b", "1/3", "2/3", 0.3697]], "relaxed_in": "r²SCAN+rVV10", "starting_structure": "a calculated one from the Open Quantum Materials Database"}, "values": {"magnetic_order": "antiferromagnetic", "kind_of_order_is_decided_in_this_method": false, "net_moment_μB_per_formula_unit": 0.0, "site_moments_μB": {"Ce": [0.93, -0.93]}, "list_of_orders_from_another_structure_or_filling": [{"order": "spins opposed in 2/3 of the Ce–Ce pairs at 3.98 Å and half at 6.72 Å", "energy_meV_per_magnetic_atom": -227}, {"order": "spins opposed in 2/3 of the Ce–Ce pairs at 3.98 Å and all at 6.72 Å", "energy_meV_per_magnetic_atom": -132}, {"order": "spins opposed in 2/3 of the Ce–Ce pairs at 3.98 Å and none at 6.72 Å", "energy_meV_per_magnetic_atom": -131}, {"order": "spins opposed in none of the Ce–Ce pairs at 3.98 Å and half at 6.72 Å", "energy_meV_per_magnetic_atom": -116}, {"order": "parallel spins", "energy_meV_per_magnetic_atom": 0}, {"order": "the ground state's order (spins opposed in none of the Ce–Ce pairs at 3.98 Å and all at 6.72 Å)", "energy_meV_per_magnetic_atom": 127}]}, "ground_state": {"method": "r²SCAN+rVV10", "program": "dft", "energy_above_hull_meV_per_atom": 0}, "notes_on_the_results": {"notes": ["By their coarse meshes of k-points, the list's energies can be several meV off.", "With no atom moved, an order that alternates from cell to cell lies 41 meV per Ce lower than the order that the search found.", "The magnetic order is undecided, since the states that were compared may fill their orbitals differently. The values are for the one that ends lowest. Spins are parallel out to 4.00 Å, and opposed in all of the Ce–Ce pairs at 6.70 Å and in none at 6.93 Å. The spins form alternating (001) layers, 6.7 Å apart.", "This is the lowest state found from nine collinear starts. The list's distances and energies, per Ce, are from rougher runs with fewer k-points, on the structure to which parallel spins first relaxed. With the full k-points, this state lies 39 meV per Ce below parallel spins. The order that is lowest in the list has no final run to set against this one, so the pattern of the opposed spins is in doubt. Relaxing the crystal in its magnetic order failed or led to another order, so its structure is not its own minimum. The list leaves out further states, from −93 up. In the list, the state at +127 is a metal.", "In our runs on such 4f spins, the parallel order and the best opposed one mostly lie within a few meV, so a difference this large probably comes from another filling of the 4f orbitals. So the order is in doubt.", "Parallel spins gain 99 meV per Ce by a distortion that changes the crystal's symmetry, to which an opposed order led, and the comparison allows for that. Much of that gain may come from another filling of the f orbitals, and not from the atoms' moves.", "A distortion to a lower symmetry strains the crystal by up to 0.4% and shifts atoms by up to 0.02 Å, which is averaged out in the structure that is given.", "The list is from before parallel spins gained 99 meV per Ce, so its differences hold much of that gain, and aren't couplings of the spins.", "Beside the open 4f shell of trivalent Ce, the gap in r²SCAN+rVV10 usually opens at the 4f levels, and one of this size was typically a third of HSE06's in our tests."]}}